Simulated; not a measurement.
{"formula": "CeHf7O16", "space_group": "P1", "property": "vacancy", "of": {"defect": "Hf vacancy", "site": ["Hf", "1a", 0.5367, 0.5188, 0.4494], "charge": 0}, "method": {"name": "r²SCAN supercell, relaxed in a fixed cell", "program": "dft", "known_error": "In 25 pure metals the vacancy's energy was 0.3 eV from the measured one on average and up to 1.1 eV off, and five vacancies other than O's in compounds with a gap were 0.2 to 1.1 eV too low; no alloy or metallic compound was checked, and of magnetic compounds only two oxides, whose O vacancies were 0.3 and 0.9 eV too high."}, "notes": ["It is in a supercell of 96 atoms that repeats every 10.2 Å.", "Without a U, a semilocal functional misjudges the 4f shell of Ce. So a vacancy that changes the number of 4f electrons may be 1 eV or more off, and in an oxide one that adds to them is probably too cheap.", "In the compound the chemical potential of Hf is at most its element's, and wherever it is lower, the vacancy costs less by as much.", "Only the neutral defect was calculated, though in a crystal with a gap a charged one may cost less.", "An element's sites are numbered in the order in which the structure lists them.", "The values leave out spin–orbit coupling.", "The remaining notes are on the crystal's structure and ground state.", "The gap in r²SCAN is typically 20 to 30% too narrow, by our tests.", "With spin–orbit coupling a gap in r²SCAN is usually too narrow, so it needn't be nearer the real one than the gap without."], "caution": "The crystal's structure or ground state is in some doubt; see the notes after the results.", "structure": {"cell": {"a": 7.175, "b": 7.263, "c": 7.323, "alpha": 60.39, "beta": 60.82, "gamma": 89.68}, "sites": [["Ce", "1a", 0.0023, 0.0022, -0.0019], ["Hf", "1a", 0.0262, 0.5426, 0.9484], ["Hf", "1a", 0.0468, 0.026, 0.4463], ["Hf", "1a", 0.4942, 0.0048, 0.5104], ["Hf", "1a", 0.5095, 0.4938, 0.0093], ["Hf", "1a", 0.522, 0.0413, 0.9453], ["Hf", "1a", 0.5367, 0.5188, 0.4494], ["Hf", "1a", 0.9918, 0.5157, 0.5098], ["O", "1a", 0.0025, 0.3403, 0.8346], ["O", "1a", 0.1247, 0.8931, 0.7357], ["O", "1a", 0.1734, 0.8742, 0.2228], ["O", "1a", 0.1776, 0.3576, 0.1166], ["O", "1a", 0.3072, 0.4824, 0.3537], ["O", "1a", 0.3712, 0.6757, 0.6178], ["O", "1a", 0.4018, 0.1703, 0.697], ["O", "1a", 0.4065, 0.116, 0.2439], ["O", "1a", 0.4896, 0.8112, 0.8515], ["O", "1a", 0.6162, 0.3974, 0.7494], ["O", "1a", 0.6561, 0.8439, 0.1289], ["O", "1a", 0.6726, 0.3887, 0.2016], ["O", "1a", 0.8153, 0.0088, 0.3499], ["O", "1a", 0.8731, 0.1701, 0.6353], ["O", "1a", 0.8761, 0.6771, 0.7083], ["O", "1a", 0.8963, 0.6036, 0.2544]], "relaxed_in": "r²SCAN", "starting_structure": "an ordered model of a disordered alloy, made by putting other elements into a structure from the Materials Project or the Crystallography Open Database and relaxing it with the learned potential PET-OMat"}, "values": {"formation_energy_with_its_atom_put_in_its_element_eV": 14.75, "element_as": "hcp Hf (space group P6_3/mmc)", "change_of_net_moment_muB": 0.0}, "ground_state": {"method": "r²SCAN", "program": "dft", "energy_above_hull_meV_per_atom": 44, "magnetic_order": "none"}, "notes_on_the_results": {"notes": ["Of the sites that DFT relaxed, the cheapest is Hf6. With no atom moved, it would take 20.00 eV in a run without spin, and perhaps far less with spin.", "Relaxing moves the nearest atoms: 7 O by between 1.28 Å inwards and 0.33 Å outwards. That counts only the distance from the site, and the whole move is up to 2.23 Å. The distances that shorten by 0.4 Å or more, to under 3.6 Å, are 1 Hf–O from 3.25 to 2.26 Å, 1 O–O from 3.08 to 1.43 Å, 1 O–O from 3.45 to 1.46 Å, 1 Hf–O from 3.23 to 2.78 Å, 1 Ce–O from 4.26 to 3.27 Å, 1 Hf–O from 5.31 to 3.15 Å and 8 more, which may include new bonds.", "The crystal's gap in r²SCAN is 2.15 eV, and the vacancy leaves 2.0 electrons in it, about 0.5 eV above the valence band. Its empty levels lie down to about 0.1 eV under the conduction band.", "A learned potential (PET-OMat) gave DFT its first guesses. It also pushed the atoms around this vacancy to look for other minima, and found 15 low ones, of which DFT took the four lowest. One of those led DFT to the form that counts. Such a search can miss a still lower one. 18 further starting structures for DFT, on three of the sites, had a new bond or two between the vacancy's anions. Those gave no clearly lower form. Also relaxed: Hf3 from a pushed guess, 0.24 eV higher (its largest move is O's 1.93 Å and its shortest new contact is O–O at 1.23 Å); Hf1 from a pushed guess, 0.27 eV higher (its largest move is O's 2.38 Å, its shortest new contact is O–O at 1.43 Å and its highest filled level lies about 0.5 eV above the valence band); Hf7 from a pushed guess, 0.51 eV higher (its largest move is O's 2.06 Å, its shortest new contact is O–O at 1.44 Å and its highest filled level lies about 0.4 eV above the valence band); Hf5 from a pushed guess, 0.57 eV higher; Hf6 from another pushed guess, 0.71 eV higher; Hf7 from another pushed guess, 0.71 eV higher; Hf1 from another pushed guess, 0.75 eV higher; Hf6 from another pushed guess, 0.85 eV higher; Hf1 from a starting structure with bonded anions, 0.90 eV higher; Hf5 from another pushed guess, 0.90 eV higher; Hf1 from another pushed guess, 0.93 eV higher; Hf3 from a starting structure with bonded anions, 0.95 eV higher; and 34 more.", "The remaining notes are on the crystal's structure and ground state.", "The ground state's band edges weren't searched for again with spin–orbit coupling, so its gap with that may be too wide."]}, "run_times": {"this_property": ["The learned potential PET-OMat, relaxations of a supercell with a vacancy (95 atoms, 7 defect positions): 9.7 min on 16 vCPUs (Intel Xeon).", "r²SCAN relaxation in a fixed cell, 81 runs (8 k-points): from 11 min (96 atoms, 5 steps) to 2.5 h (95 atoms, spin-polarised, 26 steps) on 16 vCPUs (AMD EPYC), summing to 67 h.", "r²SCAN single point, 143 runs: from 41 s (24 atoms, 108 k-points) to 17 min (95 atoms, 8 k-points, spin-polarised) on 16 vCPUs (AMD EPYC), summing to 21 h.", "r²SCAN single point (24 atoms, 32 k-points): 45 s on 4 vCPUs (AMD EPYC).", "Together these used 1405 vCPU-hours.", "Its runs, timed or not, include those on the perfect crystal, but not any shared ones behind its element's energy."]}}